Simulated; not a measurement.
{"material": "amorphous Y₀.₆Al₀.₄O₁.₅ on monolayer MoS₂", "family": "amorphous insulators on monolayer channels", "design": {"channel": "MoS2", "host": "Y", "guest": "Al", "share": 0.4, "nitrogen": 0}, "what": "one periodic stack of amorphous Y₀.₆Al₀.₄O₁.₅ and monolayer MoS₂, with two interfaces", "formula": "Al19Mo12Y29H8O76S24", "method": "A stack is periodic, with one perfect trigonal prismatic sheet of 12 formula units between the two faces of a film of the insulator. The film was melted and quenched alone by the learned potential PET-MAD, with every mass set to 25 u, and four hydrogens on each face, which extra anions balance (two H₂O in an oxide). Restraints kept it within 21 Å, the anions apart, and each hydrogen on an anion near its face. That potential, with D3's dispersion, laid the sheet on the film and set the stack's height. Then r²SCAN+rVV10 relaxed its atoms for up to about eight steps at Γ, and r²SCAN at one other k-point lined up the sheet and the film's middle by the potentials at their atoms. The insulator's edges are medians over 6 cells of the glass alone, which PET-MAD quenched and r²SCAN relaxed. They are from PBE0 with 1/ε∞ of exact exchange, in one snapshot of PET-MAD's zero-point and 300 K vibrations. The sheet is cut from the 2H crystal, as r²SCAN+rVV10 relaxes that. Its edges are the free sheet's in HSE06, each moved as spin–orbit coupling moves r²SCAN's. The code is our DFT code, but for the crystal, the spin–orbit shifts and the glass's ε∞, which are VASP's.", "check_against_measurements": {"summary": "This method failed its check, against 20 barriers for holes by photoemission on MoS₂ and WS₂ of one or more layers. A change of insulator was 1.31 eV off (root mean square), where 0.5 was allowed and predicting no change gives 1.28. The values were 1.0 eV off, and the worst, one each of TiO₂ and ZnO, 2.5 eV. Three changes of channel on silica were 0.95 eV off, against 0.57. Six conduction edges by internal photoemission were from 0.4 eV too low to 1.4 eV too high. These figures are from before hydrogen was tethered to the anions in the melt. The channel's gap, which the barrier for electrons subtracts, is unchecked, as are the density, the permittivity and the bonds.", "properties": {}}, "caveats": ["The barriers rest on the dipoles of the film's faces, which the potential and the assumed amount of hydrogen set, and the standard errors leave that out. The potential feels no long-range field, and nothing keeps a film unpolarised. So a stack's barriers are for the film's middle, between faces whose own can differ by 2 eV. An insulator that is grown on a sheet may meet it quite differently, and its screening of the sheet's gap isn't included.", "A stack has a gap if r²SCAN gives it over 0.3 eV at its one k-point. The others are averaged in, and the mean is unsound if they are the majority.", "By our own rule, a cell is partly crystallised if its cations' strongest Bragg peak is over half a perfect crystal's. Glassy ones have 0.15 to 0.4 of it, and some lie between.", "The hybrid's gaps of these glasses can miss those of real films by about 2 eV either way. Silica's is 9.9 eV against a measured 8.9 (Afanas'ev and Stesmans, 2000).", "The quick quench leaves defects in some films, such as molecules of water, or silicon with under four anions."], "this_stack": {"electron_barrier_ev": 2.842, "hole_barrier_ev": 1.276, "r2scan_gap_at_one_k_point_ev": 1.876}, "mean_of_all_stacks": {"electron_barrier_ev": 3.215, "hole_barrier_ev": 0.903, "percent_with_a_gap": 100.0}, "partly_crystallised": false, "strongest_bragg_peak_of_the_cations": 0.166, "closest_pair_across_without_hydrogen": {"atoms": "S–O", "angstrom": 2.72}, "hydrogens_on_no_anion": 0, "oxygens_with_two_or_more_hydrogens": 0, "quench_ps": 14.4, "structure_from_learned_potential": {"lattice_angstrom": [[11.0, 0.0, 0.0], [-5.5, 9.526, 0.0], [0.0, 0.0, 25.205]], "sites_fractional": [["Mo", 0.1576, 0.649, 0.064], ["S", 0.8229, 0.3136, 0.0029], ["S", 0.8242, 0.3146, 0.1259], ["Mo", 0.3225, 0.9809, 0.0631], ["S", 0.9907, 0.6503, 0.0037], ["S", 0.9911, 0.6492, 0.1261], ["Mo", 0.1582, 0.1481, 0.0631], ["S", 0.8253, 0.8154, 0.0024], ["S", 0.8246, 0.815, 0.1261], ["Mo", 0.3244, 0.4818, 0.063], ["S", 0.9901, 0.1469, 0.0023], ["S", 0.9933, 0.1486, 0.1252], ["Mo", 0.4892, 0.8133, 0.0634], ["S", 0.1565, 0.4816, 0.0023], ["S", 0.1586, 0.4818, 0.1253], ["Mo", 0.4909, 0.3164, 0.0624], ["S", 0.157, 0.9811, 0.0019], ["S", 0.1587, 0.9836, 0.1255], ["Mo", 0.6582, 0.6486, 0.0641], ["S", 0.3239, 0.3153, 0.001], ["S", 0.3246, 0.3162, 0.124], ["Mo", 0.8256, 0.9808, 0.0643], ["S", 0.4916, 0.6482, 0.0017], ["S", 0.4899, 0.6479, 0.1252], ["Mo", 0.6565, 0.1482, 0.0638], ["S", 0.3234, 0.8145, 0.0015], ["S", 0.3246, 0.816, 0.1254], ["Mo", 0.8241, 0.4816, 0.0643], ["S", 0.4907, 0.1478, 0.0015], ["S", 0.4878, 0.1496, 0.1234], ["Mo", 0.9919, 0.8169, 0.0646], ["S", 0.66, 0.4832, 0.0017], ["S", 0.6565, 0.4812, 0.1257], ["Mo", 0.9908, 0.3141, 0.064], ["S", 0.6579, 0.9816, 0.0023], ["S", 0.656, 0.9802, 0.1247], ["Y", 0.5797, 0.4121, 0.7314], ["O", 0.3439, 0.6993, 0.3826], ["O", 0.3658, 0.3095, 0.3547], ["O", 0.7878, 0.6419, 0.4846], ["O", 0.5746, 0.9623, 0.5327], ["O", 0.9141, 0.18, 0.3618], ["O", 0.5148, 0.6494, 0.5391], ["Al", 0.3398, 0.3691, 0.2941], ["Al", 0.0624, 0.1725, 0.8532], ["O", 0.1995, 0.3301, 0.6705], ["Y", 0.1336, 0.2507, 0.3881], ["Al", 0.9216, 0.3664, 0.8668], ["Y", 0.2705, 0.6143, 0.3007], ["O", 0.281, 0.6001, 0.642], ["O", 0.5523, 0.1701, 0.3571], ["O", 0.9666, 0.2783, 0.715], ["O", 0.3846, 0.094, 0.5807], ["O", 0.7937, 0.4683, 0.4074], ["O", 0.5249, 0.2804, 0.4848], ["Al", 0.108, 0.911, 0.4179], ["Y", 0.0261, 0.3585, 0.5316], ["O", 0.6561, 0.3203, 0.5779], ["O", 0.7197, 0.5234, 0.283], ["Y", 0.6508, 0.6808, 0.2929], ["Y", 0.9389, 0.6002, 0.7649], ["O", 0.725, 0.46, 0.8007], ["Y", 0.3521, 0.8583, 0.8309], ["O", 0.5147, 0.2467, 0.8821], ["Y", 0.2738, 0.7616, 0.6924], ["O", 0.8484, 0.6655, 0.5934], ["Y", 0.9934, 0.1406, 0.6402], ["O", 0.0396, 0.3015, 0.8904], ["Y", 0.4604, 0.92, 0.3627], ["O", 0.1557, 0.8225, 0.8812], ["O", 0.2482, 0.4849, 0.5497], ["O", 0.1731, 0.7156, 0.7763], ["O", 0.256, 0.2374, 0.4576], ["O", 0.8035, 0.3357, 0.3088], ["Y", 0.361, 0.461, 0.4889], ["Y", 0.8065, 0.9455, 0.3883], ["O", 0.3099, 0.6381, 0.8438], ["O", 0.7395, 0.8294, 0.628], ["O", 0.5344, 0.1972, 0.7708], ["Y", 0.7368, 0.7787, 0.5383], ["O", 0.6458, 0.0222, 0.4173], ["O", 0.0879, 0.9165, 0.4885], ["Y", 0.9164, 0.5609, 0.3187], ["Al", 0.8742, 0.8403, 0.7472], ["Al", 0.7871, 0.2249, 0.7062], ["O", 0.4745, 0.8795, 0.6373], ["O", 0.3168, 0.9929, 0.6916], ["Y", 0.9606, 0.2908, 0.2804], ["O", 0.8004, 0.2345, 0.4839], ["Al", 0.628, 0.2889, 0.8287], ["O", 0.0691, 0.5093, 0.3493], ["O", 0.1979, 0.8139, 0.6083], ["O", 0.1188, 0.0306, 0.614], ["Y", 0.6386, 0.8968, 0.6948], ["O", 0.0396, 0.5657, 0.6892], ["O", 0.0554, 0.5367, 0.25], ["Y", 0.1619, 0.1135, 0.5315], ["O", 0.8524, 0.6966, 0.7055], ["O", 0.0116, 0.7266, 0.4006], ["O", 0.6487, 0.8868, 0.3251], ["O", 0.9301, 0.4869, 0.9122], ["O", 0.5719, 0.9148, 0.8464], ["O", 0.608, 0.1432, 0.2322], ["O", 0.7341, 0.0904, 0.7547], ["Al", 0.7172, 0.0646, 0.8249], ["O", 0.2203, 0.4955, 0.7411], ["O", 0.394, 0.8341, 0.282], ["O", 0.9955, 0.3638, 0.6188], ["O", 0.699, 0.7909, 0.7568], ["O", 0.1527, 0.4179, 0.4484], ["O", 0.1305, 0.2399, 0.7886], ["O", 0.9496, 0.5116, 0.5378], ["Y", 0.5105, 0.689, 0.8035], ["O", 0.0424, 0.0157, 0.3904], ["Y", 0.054, 0.7449, 0.5414], ["O", 0.4272, 0.5496, 0.2871], ["O", 0.1105, 0.0598, 0.8769], ["Y", 0.4043, 0.1877, 0.4121], ["Al", 0.7559, 0.6845, 0.6476], ["Y", 0.5928, 0.2939, 0.2837], ["O", 0.9707, 0.8201, 0.7979], ["Al", 0.178, 0.5612, 0.7963], ["Al", 0.7019, 0.0406, 0.4836], ["Y", 0.7517, 0.4194, 0.4972], ["O", 0.9988, 0.4538, 0.8088], ["O", 0.2204, 0.7221, 0.5028], ["Al", 0.1147, 0.931, 0.8389], ["Al", 0.4845, 0.2627, 0.5536], ["O", 0.394, 0.2851, 0.2473], ["Y", 0.6114, 0.933, 0.2435], ["O", 0.937, 0.0109, 0.719], ["O", 0.5885, 0.5321, 0.6559], ["O", 0.0023, 0.1564, 0.5531], ["Y", 0.364, 0.7375, 0.5649], ["Y", 0.7685, 0.2474, 0.3905], ["Al", 0.828, 0.6464, 0.4174], ["Y", 0.5845, 0.0815, 0.5995], ["O", 0.788, 0.9409, 0.4783], ["Al", 0.249, 0.9889, 0.6283], ["Al", 0.3584, 0.1049, 0.7473], ["Al", 0.9527, 0.1482, 0.7603], ["Al", 0.115, 0.4466, 0.6779], ["O", 0.7654, 0.7242, 0.3737], ["Al", 0.2721, 0.3561, 0.7433], ["O", 0.8895, 0.0886, 0.8272], ["O", 0.3714, 0.3293, 0.5583], ["Y", 0.1565, 0.6173, 0.4253], ["O", 0.1684, 0.3357, 0.3007], ["O", 0.7529, 0.1087, 0.6515], ["O", 0.4434, 0.4828, 0.7707], ["O", 0.7491, 0.2308, 0.8506], ["O", 0.2706, 0.0007, 0.8017], ["Y", 0.8747, 0.4793, 0.6263], ["Y", 0.38, 0.4753, 0.6206], ["O", 0.673, 0.7887, 0.2229], ["O", 0.851, 0.0958, 0.2373], ["O", 0.2836, 0.9617, 0.4011], ["O", 0.7453, 0.3544, 0.6936], ["O", 0.3492, 0.2488, 0.7235], ["O", 0.4497, 0.806, 0.7487], ["H", 0.0519, 0.5597, 0.2133], ["H", 0.3781, 0.2919, 0.21], ["H", 0.5774, 0.144, 0.1962], ["H", 0.8826, 0.0328, 0.2257], ["H", 0.153, 0.8383, 0.9187], ["H", 0.4184, 0.2202, 0.8762], ["H", 0.9881, 0.5836, 0.9019], ["H", 0.0987, 0.3576, 0.9194]]}, "structure_after_r2scan": {"lattice_angstrom": [[11.0, 0.0, 0.0], [-5.5, 9.526, 0.0], [0.0, 0.0, 25.205]], "sites_fractional": [["Mo", 0.1498, 0.6371, 0.0635], ["S", 0.8151, 0.3022, 0.0014], ["S", 0.8161, 0.3027, 0.1254], ["Mo", 0.3161, 0.9696, 0.0625], ["S", 0.9832, 0.6395, 0.0029], ["S", 0.9826, 0.6365, 0.1258], ["Mo", 0.1503, 0.1364, 0.0619], ["S", 0.817, 0.8037, 0.0013], ["S", 0.8155, 0.8025, 0.126], ["Mo", 0.3172, 0.4709, 0.0621], ["S", 0.9812, 0.1346, 0.0011], ["S", 0.9857, 0.1367, 0.1243], ["Mo", 0.4828, 0.8023, 0.0631], ["S", 0.1488, 0.4706, 0.0013], ["S", 0.1504, 0.4693, 0.1249], ["Mo", 0.4837, 0.304, 0.0612], ["S", 0.1487, 0.9684, 0.0008], ["S", 0.1514, 0.9721, 0.1251], ["Mo", 0.6504, 0.6369, 0.0633], ["S", 0.3162, 0.3039, 0.9994], ["S", 0.3173, 0.304, 0.1229], ["Mo", 0.8162, 0.9687, 0.0638], ["S", 0.4848, 0.6376, 0.0006], ["S", 0.4829, 0.6357, 0.1251], ["Mo", 0.6492, 0.1366, 0.0631], ["S", 0.3163, 0.8022, 0.0009], ["S", 0.3168, 0.804, 0.1252], ["Mo", 0.8164, 0.4696, 0.0632], ["S", 0.4831, 0.1354, 1.0], ["S", 0.4811, 0.1378, 0.1231], ["Mo", 0.9829, 0.8046, 0.0641], ["S", 0.6523, 0.4715, 0.0003], ["S", 0.6484, 0.4685, 0.1248], ["Mo", 0.9822, 0.3025, 0.0631], ["S", 0.6501, 0.9696, 0.0013], ["S", 0.6485, 0.9698, 0.1248], ["Y", 0.5837, 0.4151, 0.7312], ["O", 0.3425, 0.7041, 0.3824], ["O", 0.381, 0.313, 0.3517], ["O", 0.7955, 0.6479, 0.4854], ["O", 0.5775, 0.9673, 0.5331], ["O", 0.9192, 0.1861, 0.3624], ["O", 0.5187, 0.6541, 0.5381], ["Al", 0.3462, 0.3765, 0.2939], ["Al", 0.0647, 0.1718, 0.8527], ["O", 0.2013, 0.3304, 0.6705], ["Y", 0.138, 0.2553, 0.3883], ["Al", 0.9241, 0.3659, 0.8662], ["Y", 0.2743, 0.6208, 0.3016], ["O", 0.2842, 0.6016, 0.6426], ["O", 0.5563, 0.173, 0.3599], ["O", 0.9691, 0.2798, 0.7151], ["O", 0.3873, 0.0979, 0.5816], ["O", 0.7966, 0.4729, 0.4073], ["O", 0.5283, 0.2839, 0.4855], ["Al", 0.1109, 0.9146, 0.4175], ["Y", 0.0302, 0.3631, 0.532], ["O", 0.6597, 0.3239, 0.5781], ["O", 0.7215, 0.5313, 0.2846], ["Y", 0.6551, 0.6904, 0.2928], ["Y", 0.9435, 0.6038, 0.7646], ["O", 0.7311, 0.4612, 0.7996], ["Y", 0.3569, 0.8609, 0.8285], ["O", 0.5229, 0.265, 0.8824], ["Y", 0.2766, 0.7633, 0.6921], ["O", 0.8505, 0.6664, 0.5935], ["Y", 0.9951, 0.1418, 0.6395], ["O", 0.0429, 0.3019, 0.8897], ["Y", 0.463, 0.9259, 0.3641], ["O", 0.1587, 0.8223, 0.8805], ["O", 0.252, 0.4894, 0.5503], ["O", 0.1765, 0.717, 0.7759], ["O", 0.2608, 0.2434, 0.4568], ["O", 0.8016, 0.3387, 0.3082], ["Y", 0.3643, 0.4668, 0.4894], ["Y", 0.8103, 0.9506, 0.3894], ["O", 0.3127, 0.6398, 0.8436], ["O", 0.7414, 0.8303, 0.628], ["O", 0.5361, 0.1973, 0.772], ["Y", 0.7406, 0.7833, 0.5387], ["O", 0.6505, 0.0259, 0.4178], ["O", 0.0928, 0.9211, 0.4879], ["Y", 0.9172, 0.5657, 0.3193], ["Al", 0.876, 0.8413, 0.7472], ["Al", 0.79, 0.2258, 0.7057], ["O", 0.4774, 0.8822, 0.6376], ["O", 0.3171, 0.994, 0.6918], ["Y", 0.968, 0.3032, 0.2832], ["O", 0.8046, 0.2395, 0.4839], ["Al", 0.6324, 0.2928, 0.8287], ["O", 0.0673, 0.5077, 0.3494], ["O", 0.2015, 0.8156, 0.6078], ["O", 0.118, 0.0281, 0.6126], ["Y", 0.6414, 0.8982, 0.6947], ["O", 0.042, 0.5665, 0.6894], ["O", 0.0595, 0.5442, 0.2508], ["Y", 0.1667, 0.1175, 0.5314], ["O", 0.8538, 0.6976, 0.7054], ["O", 0.0136, 0.7304, 0.3997], ["O", 0.6541, 0.8937, 0.3252], ["O", 0.9335, 0.4841, 0.9131], ["O", 0.5748, 0.9163, 0.8467], ["O", 0.5745, 0.1355, 0.2352], ["O", 0.7371, 0.092, 0.7544], ["Al", 0.7192, 0.0658, 0.8245], ["O", 0.2227, 0.4958, 0.7414], ["O", 0.3974, 0.8401, 0.2831], ["O", 0.9986, 0.3658, 0.6189], ["O", 0.7013, 0.7921, 0.7571], ["O", 0.1568, 0.4226, 0.4483], ["O", 0.1336, 0.2389, 0.7882], ["O", 0.9534, 0.5153, 0.5381], ["Y", 0.5127, 0.6894, 0.804], ["O", 0.0463, 0.0203, 0.39], ["Y", 0.0562, 0.749, 0.5415], ["O", 0.4318, 0.5573, 0.2885], ["O", 0.1103, 0.0582, 0.8778], ["Y", 0.4078, 0.1915, 0.4134], ["Al", 0.7579, 0.6855, 0.6474], ["Y", 0.5895, 0.3012, 0.2886], ["O", 0.974, 0.8218, 0.7976], ["Al", 0.1808, 0.5628, 0.7961], ["Al", 0.7058, 0.0457, 0.4844], ["Y", 0.7553, 0.4241, 0.4981], ["O", 0.0021, 0.4567, 0.8091], ["O", 0.2214, 0.7235, 0.5025], ["Al", 0.1174, 0.9317, 0.8389], ["Al", 0.488, 0.2664, 0.5542], ["O", 0.3988, 0.2949, 0.2455], ["Y", 0.6144, 0.9447, 0.2457], ["O", 0.9389, 0.0115, 0.7187], ["O", 0.5908, 0.5336, 0.6558], ["O", 0.0076, 0.1611, 0.5525], ["Y", 0.3659, 0.7404, 0.5651], ["Y", 0.772, 0.2518, 0.3914], ["Al", 0.8303, 0.6508, 0.4178], ["Y", 0.5871, 0.0847, 0.6005], ["O", 0.792, 0.9462, 0.4788], ["Al", 0.2503, 0.99, 0.6282], ["Al", 0.3612, 0.1075, 0.7472], ["Al", 0.9551, 0.1493, 0.7599], ["Al", 0.1174, 0.4475, 0.6782], ["O", 0.7656, 0.7288, 0.375], ["Al", 0.2756, 0.3576, 0.7432], ["O", 0.8918, 0.0901, 0.8269], ["O", 0.3746, 0.3329, 0.558], ["Y", 0.1556, 0.619, 0.4258], ["O", 0.1751, 0.3414, 0.302], ["O", 0.757, 0.1091, 0.6511], ["O", 0.4467, 0.4846, 0.7705], ["O", 0.7508, 0.2315, 0.851], ["O", 0.273, 0.0039, 0.8018], ["Y", 0.8782, 0.4818, 0.6265], ["Y", 0.3818, 0.4765, 0.6211], ["O", 0.6709, 0.7981, 0.2221], ["O", 0.8481, 0.1171, 0.235], ["O", 0.2869, 0.9662, 0.4011], ["O", 0.7446, 0.3522, 0.6922], ["O", 0.3545, 0.2522, 0.7228], ["O", 0.4524, 0.8085, 0.749], ["H", 0.0559, 0.5668, 0.214], ["H", 0.3865, 0.3049, 0.2081], ["H", 0.4847, 0.0954, 0.2176], ["H", 0.8822, 0.0593, 0.2198], ["H", 0.1575, 0.8387, 0.9179], ["H", 0.4249, 0.2303, 0.876], ["H", 0.9917, 0.581, 0.9029], ["H", 0.109, 0.3661, 0.9156]]}, "definitions": "The barrier for holes is the channel's valence edge less the insulator's, and that for electrons is the insulator's conduction edge less the channel's. By our own rule, the glass's valence edge passes over one filled level for every 20 anions, which in oxides usually puts it 0.2 to 0.7 eV under the highest, and with nitrogen can put it further. Its conduction edge passes over up to as many empty levels that are spread over fewer than ten atoms.", "run_times": ["r²SCAN and HSE06 on the channel in our DFT code, 2 runs (3 to 12 atoms): 8 to 30 s each on 16 vCPUs (AMD EPYC, Intel Xeon).", "melt, quench and vibrations of the glass with PET-MAD, 6 runs (105 atoms): 1,989 to 2,184 s each on 4 vCPUs (AMD EPYC).", "r²SCAN relaxation of the glass in our DFT code, 6 runs (105 atoms): 94 to 702 s each on 16 vCPUs (AMD EPYC, Intel Xeon).", "levels of the glass in our DFT code, once with HSE06 and twice with dielectric-dependent PBE0, 6 runs (105 atoms): 182 to 399 s each on 16 vCPUs (AMD EPYC, Intel Xeon).", "melt and quench of the film with PET-MAD, 16 runs (132 atoms): 897 to 2,936 s each on 4 vCPUs (AMD EPYC, Intel Xeon).", "relaxation of the sheet on the film with PET-MAD and D3, 16 runs (168 atoms): 402 to 1,343 s each on 4 vCPUs (AMD EPYC).", "r²SCAN+rVV10 relaxation of the stack in our DFT code, 16 runs (168 atoms): 68 to 180 s each on 16 vCPUs (AMD EPYC, Intel Xeon)."]}